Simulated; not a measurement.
{"formula": "LiSCN", "space_group": "Pnma", "property": "effective masses", "method": {"name": "r²SCAN without spin–orbit coupling or phonons, as the bare bands' conductivity masses, averaged over each edge's carriers at 300 K", "program": "The DFT code and BoltzTraP2 26.3.1", "known_error": "In our tests against HSE06 with spin–orbit coupling, r²SCAN's mean masses were 8% off for the electrons of 12 semiconductors and 13% off for the holes of nine, which were mostly too light."}, "notes": ["The layers lie in the bc plane.", "A carrier's mass is the harmonic mean over directions.", "The distance to the next band is the least at one k-point, among the states within 0.1 eV of the edge.", "Coordinates of k are in the reciprocal axes of the conventional cell.", "The remaining notes are on the crystal's structure and ground state.", "The gap in r²SCAN is typically 20 to 30% too narrow, by our tests."], "structure": {"cell": {"a": 12.436, "b": 3.668, "c": 5.292}, "sites": [["Li", "4c", 0.0929, 0.25, 0.0463], ["C", "4c", 0.3892, 0.25, 0.114], ["N", "4c", 0.4412, 0.25, 0.3008], ["S", "4c", 0.3154, 0.25, 0.862]], "relaxed_in": "r²SCAN", "starting_structure": "a calculated one from the Materials Project"}, "values": {"electron_mass_mₑ": 2.0, "electron_masses_by_direction_mₑ": {"along c": 1.4, "along b": 2.0, "along a": 3.0}, "electron_mass_within_layers_mₑ": 1.7, "electron_density_of_states_mass_mₑ": 8.0, "effective_density_of_conduction_states_at_300_K_per_cm3": 5.7e+20, "conduction_bottom_at": "near k = (0, 0.44, 0.28)", "distance_to_the_next_conduction_band_eV": 0.0, "hole_mass_mₑ": 1.3, "hole_masses_by_direction_mₑ": {"along b": 0.54, "along c": 3.2, "along a": 5.4}, "hole_mass_within_layers_mₑ": 0.92, "hole_density_of_states_mass_mₑ": 2.5, "effective_density_of_valence_states_at_300_K_per_cm3": 1e+20, "valence_top_at": "near k = (0, 0, 0.07)", "distance_to_the_next_valence_band_eV": 0.0}, "ground_state": {"method": "r²SCAN", "program": "dft", "energy_above_hull_meV_per_atom": 122, "magnetic_order": "none"}, "run_times": {"this_property": ["r²SCAN single point with band energies, 6 runs (16 atoms, 40 k-points): from 6 s (bands at 55 k-points) to 16 s (bands at 320 k-points) on 16 vCPUs (AMD EPYC), summing to 62 s.", "r²SCAN single point with band energies (16 atoms, 40 k-points, bands at 2 k-points): 7 s on 4 vCPUs (AMD EPYC).", "BoltzTraP2, band interpolation and Boltzmann transport (16 atoms, 10 bands, 794 irreducible k-points): 24 s on 4 vCPUs (AMD EPYC).", "Together these used 19 vCPU-minutes."]}}